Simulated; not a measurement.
{"formula": "In15SnBi4", "space_group": "P4/mmm", "property": "plasma frequency and Fermi velocity", "method": {"name": "r²SCAN+rVV10", "program": "The DFT code and BoltzTraP2 26.3.1", "known_error": "In our tests on 28 metals, its plasma frequencies missed the measured ones by 13% in the median and were mostly too high, most of all in the magnets Fe and FeSn, at 1.7 and 2.6 times the measured."}, "notes": ["The sums over the Fermi surface are at 300 K, without spin–orbit coupling. The plasma frequency is Drude's, unscreened. All electrons are taken to have one mean free path λ, which isn't calculated. Correlations that make electrons heavier are left out."], "caution": "Some of these results are doubtful; see the notes after them.", "values": {"plasma_frequency_eV": 7.08, "rms_fermi_velocity_1e5_m_per_s": 11.1, "resistivity_times_mean_free_path_1e-16_ohm_m2": 11.6, "lowest_plasma_frequency_eV": 7.0, "highest_plasma_frequency_eV": 7.24, "resistivity_times_mean_free_path_along_best_axis_1e-16_ohm_m2": 11.5, "resistivity_times_mean_free_path_along_worst_axis_1e-16_ohm_m2": 11.7}, "structure": {"cell": {"a": 5.031, "c": 21.545}, "sites": [["In", "1a", 0, 0, 0], ["In", "2e", 0, 0.5, 0.5], ["In", "2g", 0, 0, 0.1983], ["In", "2g", 0, 0, 0.3993], ["In", "4i", 0, 0.5, 0.0959], ["In", "4i", 0, 0.5, 0.2978], ["Sn", "1c", 0.5, 0.5, 0], ["Bi", "2h", 0.5, 0.5, 0.1952], ["Bi", "2h", 0.5, 0.5, 0.3984]], "relaxed_in": "r²SCAN+rVV10", "starting_structure": "a calculated one from the Alexandria database"}, "ground_state": {"method": "r²SCAN+rVV10", "program": "dft", "energy_above_hull_meV_per_atom": 54, "magnetic_order": "none"}, "notes_on_the_results": {"notes": ["The plasma frequency is 7.00 eV in the ab plane and 7.24 along c, with a root mean square of 7.08. On their own k-mesh, these sums have 0.42 states per eV and atom at the Fermi level.", "The resistivity times λ is 11.5 × 10⁻¹⁶ Ω m² in the ab plane and 11.7 along c, with a harmonic mean of 11.6.", "A check of the slopes at some points suggests that the interpolation makes the plasma frequency about 6% too low."]}, "run_times": {"this_property": ["r²SCAN+rVV10 single point with band energies, 26 runs (20 atoms, 98 k-points): from 30 s (bands at 30 k-points) to 8.7 min (bands at 1,240 k-points) on 16 vCPUs, summing to 1.8 h.", "BoltzTraP2, band interpolation and Boltzmann transport, 5 runs (20 atoms, 10 bands): from 5 s (30 irreducible k-points) to 32 s (1,805 irreducible k-points) on 4 vCPUs (Intel Xeon), summing to 69 s.", "BoltzTraP2, band interpolation and Boltzmann transport, 2 runs (20 atoms, 10 bands): 1.8 min (4,563 irreducible k-points) and 16 min (12,402 irreducible k-points) on 32 vCPUs (AMD EPYC).", "Together these used 38 vCPU-hours."]}}